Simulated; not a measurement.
{"formula": "Sc2Rh4Pt2B", "space_group": "I4/mmm", "property": "Bader charges", "method": {"name": "r²SCAN, with Bader's analysis of the density", "program": "our DFT code", "known_error": "In our tests on over 100 crystals, our DFT code's and VASP's mean charges of an element differed by 0.01 e in the median, and by about 0.3 e at most, in perchlorates, where our DFT code's match a calculation with all the electrons."}, "notes": ["A Bader charge is not an oxidation state: in a salt it's usually smaller, and in an alloy it also counts how the atoms share the space.", "Our own script averages the atoms' charges, and gives any maximum of the density on a bond between two like atoms of a non-metal or metalloid to those atoms.", "Electrons between the atoms, as in an electride, count as an atom's unless the density has a maximum there.", "The values leave out spin–orbit coupling."], "values": {"mean_charges_e": {"Sc": 1.68, "Rh": -0.46, "Pt": -0.89, "B": 0.28}, "mean_basin_volumes_Å3": {"Sc": 9.6, "Rh": 16.6, "Pt": 19.1, "B": 5.4}}, "structure": {"cell": {"a": 5.69, "c": 7.975}, "sites": [["Sc", "4d", 0, 0.5, 0.25], ["Rh", "8h", 0.2566, 0.2566, 0], ["Pt", "4e", 0, 0, 0.2601], ["B", "2a", 0, 0, 0]], "relaxed_in": "r²SCAN", "starting_structure": "a calculated one from the Alexandria database"}, "ground_state": {"method": "r²SCAN", "program": "our DFT code", "energy_above_hull_meV_per_atom": 0, "magnetic_order": "none"}, "run_times": {"this_property": ["Our DFT code, r²SCAN single point with Bader charges (9 atoms, 9×9×9 k-mesh): 27 s on 4 vCPUs (AMD EPYC)."]}}